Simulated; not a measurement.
{"formula": "Al2CrCl8", "space_group": "Pca2_1", "property": "electric field gradients and quadrupole couplings", "method": {"name": "r²SCAN+U+rVV10 (U = 1 eV on Cr)", "program": "dft", "known_error": "In our tests on 74 crystals, none a known magnet or with a U, 83 quadrupole couplings lay typically 10% from the measured ones, but small ones can be far off, and in four salts with nearly degenerate d orbitals Fe's Mössbauer splittings were mostly 1.6 to 3 times too large."}, "notes": ["The gradients are for atoms at rest. Vzz is the tensor's principal value of largest size. A coupling is the size of eQVzz/h, for the isotope's tabulated quadrupole moment Q (Stone, IAEA, INDC(NDS)-0833, 2021). A site's number counts its element's sites in the structure's order.", "The gradients are those of the magnetic state, whose order, uneven filling of the orbitals or slight distortion can give a site a gradient or an asymmetry that the structure's symmetry forbids. Where it makes a site's atoms differ, the largest is given. An NQR line leaves out the hyperfine field of that order, which would split it.", "The remaining notes are on the crystal's structure and ground state.", "In our tests on five chlorides and bromides, the gap in r²SCAN with a U was up to 1.5 eV too narrow.", "r²SCAN+U+rVV10 can choose the wrong magnetic order, or give one to a crystal that really has none."], "caution": "Some of these results are doubtful; see the notes after them.", "structure": {"cell": {"a": 14.808, "b": 5.983, "c": 12.67}, "sites": [["Al", "4a", 0.0099, 0.1192, 0], ["Al", "4a", 0.2388, 0.6255, 0.1822], ["Cr", "4a", 0.1257, 0.2528, 0.591], ["Cl", "4a", 0.0071, 0.4744, 0.0006], ["Cl", "4a", 0.0066, 0.0174, 0.66], ["Cl", "4a", 0.1233, 0.9892, 0.9227], ["Cl", "4a", 0.1166, 0.018, 0.436], ["Cl", "4a", 0.1253, 0.4982, 0.2602], ["Cl", "4a", 0.1346, 0.4879, 0.746], ["Cl", "4a", 0.2452, 0.4872, 0.5224], ["Cl", "4a", 0.2422, 0.9808, 0.182]], "relaxed_in": "r²SCAN+U+rVV10 (U = 1 eV on Cr)", "starting_structure": "a calculated one from the Materials Project"}, "values": {"sites": {"Al1": {"Vzz_1e21_V_per_m2": 2.12, "asymmetry": 0.84, "isotope": "27Al", "quadrupole_coupling_size_MHz": 7.51, "highest_NQR_line_MHz": 2.04}, "Al2": {"Vzz_1e21_V_per_m2": 2.13, "asymmetry": 0.83, "isotope": "27Al", "quadrupole_coupling_size_MHz": 7.56, "highest_NQR_line_MHz": 2.05}, "Cr": {"Vzz_1e21_V_per_m2": -6.87, "asymmetry": 0.17, "isotope": "53Cr", "quadrupole_coupling_size_MHz": 24.9, "highest_NQR_line_MHz": 12.5}, "Cl1": {"Vzz_1e21_V_per_m2": 12.9, "asymmetry": 0.24, "Vzz_axis": "towards a neighbouring Al", "isotope": "35Cl", "quadrupole_coupling_size_MHz": 25.4, "highest_NQR_line_MHz": 12.8}, "Cl2": {"Vzz_1e21_V_per_m2": -10.8, "asymmetry": 0.49, "Vzz_axis": "at 89° to its shortest bond (to Al)", "isotope": "35Cl", "quadrupole_coupling_size_MHz": 21.4, "highest_NQR_line_MHz": 11.1}, "Cl3": {"Vzz_1e21_V_per_m2": 13.0, "asymmetry": 0.08, "Vzz_axis": "towards a neighbouring Al", "isotope": "35Cl", "quadrupole_coupling_size_MHz": 25.6, "highest_NQR_line_MHz": 12.8}, "Cl4": {"Vzz_1e21_V_per_m2": -10.8, "asymmetry": 0.47, "Vzz_axis": "at 89° to its shortest bond (to Al)", "isotope": "35Cl", "quadrupole_coupling_size_MHz": 21.4, "highest_NQR_line_MHz": 11.1}, "Cl5": {"Vzz_1e21_V_per_m2": 12.8, "asymmetry": 0.06, "Vzz_axis": "towards a neighbouring Al", "isotope": "35Cl", "quadrupole_coupling_size_MHz": 25.3, "highest_NQR_line_MHz": 12.7}, "Cl6": {"Vzz_1e21_V_per_m2": -10.9, "asymmetry": 0.48, "Vzz_axis": "at 89° to its shortest bond (to Al)", "isotope": "35Cl", "quadrupole_coupling_size_MHz": 21.5, "highest_NQR_line_MHz": 11.1}, "Cl7": {"Vzz_1e21_V_per_m2": -10.8, "asymmetry": 0.49, "Vzz_axis": "at 89° to its shortest bond (to Al)", "isotope": "35Cl", "quadrupole_coupling_size_MHz": 21.3, "highest_NQR_line_MHz": 11.1}, "Cl8": {"Vzz_1e21_V_per_m2": 12.8, "asymmetry": 0.24, "Vzz_axis": "towards a neighbouring Al", "isotope": "35Cl", "quadrupole_coupling_size_MHz": 25.4, "highest_NQR_line_MHz": 12.8}}}, "ground_state": {"method": "r²SCAN+U+rVV10", "program": "dft", "energy_above_hull_meV_per_atom": 21, "magnetic_order": "ferromagnetic", "kind_of_order_is_decided_in_this_method": false}, "notes_on_the_results": {"notes": ["By Löwdin's projections, Cl1's p orbital along the axis of Vzz holds 1.69 electrons, and the two across it 1.90 each on average; Cl3's p orbital along the axis of Vzz holds 1.69 electrons, and the two across it 1.90 each on average; Cl8's p orbital along the axis of Vzz holds 1.69 electrons, and the two across it 1.90 each on average. These counts move charge from anions to cations, so they compare only between sites with like neighbours, and to about 0.03 electron. In our tests such counts followed large changes of a gradient, but not always those of about 10%.", "Where the asymmetry is near 1, Vzz's sign and axis say little.", "The remaining notes are on the crystal's structure and ground state.", "An estimate puts this formula's other structure higher. It rests on a stored DFT result in the DFT code's r²SCAN+U, shifted by a fit to the scale of the DFT code's r²SCAN+U+rVV10. Only the shift depends on a structure that a learned potential relaxed.", "The magnetic order is undecided, since the lowest states are too close to rank with confidence.", "The electrons with a U may settle in several states, and this is the lowest that a search found in this cell."]}, "run_times": {"this_property": ["r²SCAN+U+rVV10 single point with electric field gradients (44 atoms, 48 k-points, spin-polarised): 2.9 min on 16 vCPUs (AMD EPYC).", "r²SCAN+U+rVV10 single point (44 atoms, 48 k-points, spin-polarised): 3.3 min on 16 vCPUs (AMD EPYC).", "Together these used 98 vCPU-minutes."]}}